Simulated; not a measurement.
{"formula": "LaUCl6", "space_group": "P-6", "property": "band gap", "method": {"name": "HSE06, without phonons or spin–orbit coupling", "program": "dft", "known_error": "We have no test on such magnets, and in our tests on four magnetic dioxides of actinides HSE06 missed the measured gap by 0.3 eV on average."}, "notes": ["Whether the gap is direct is judged in the zone of the magnetic cell, which is twice as large as the crystal's primitive cell and folds its bands.", "Spin–orbit coupling, which is left out, splits a partly filled f shell, and may change this gap markedly.", "The remaining notes are on the crystal's structure and ground state.", "The ground state's moments on uranium are the spins alone, without the orbital moments that spin–orbit coupling brings. The real moments on uranium, and their order, may be quite different, or they may vanish.", "r²SCAN+U can choose the wrong magnetic order, or give one to a crystal that really has none."], "caution": "The crystal's structure or ground state is in some doubt; see the notes after the results.", "structure": {"cell": {"a": 7.531, "c": 4.356}, "sites": [["La", "1a", 0, 0, 0], ["U", "1d", "1/3", "2/3", 0.5], ["Cl", "3j", 0.0571, 0.4211, 0], ["Cl", "3k", 0.2777, 0.2489, 0.5]], "relaxed_in": "r²SCAN+U (U = 1 eV on uranium)", "starting_structure": "a calculated one from the Open Quantum Materials Database"}, "values": {"band_gap_eV": 3.06, "gap_type": "indirect", "least_direct_gap_eV": 3.1, "band_gap_with_spin_orbit_eV": null, "sizes_of_the_largest_moments_within_atomic_spheres_μB": {"U": 2.78}}, "ground_state": {"method": "r²SCAN+U", "program": "dft", "energy_above_hull_meV_per_atom": 0, "band_gap_eV": 1.86, "band_gap_with_spin_orbit_eV": 1.6, "magnetic_order": "antiferromagnetic"}, "notes_on_the_results": {"notes": ["HSE06 with spin–orbit coupling isn't set up here for magnets. The change that the coupling makes in r²SCAN+U would leave a gap of 2.80 eV, but what it does to this partly filled shell there needn't hold in HSE06.", "The remaining notes are on the crystal's structure and ground state.", "An order of the f orbitals strains the crystal by up to 0.4% and shifts atoms by up to 0.02 Å, which is averaged out in the structure that is given."]}, "run_times": {"this_property": ["HSE06 single point with band energies (16 atoms, 3×3×3 k-mesh, bands at 5 k-points, spin-polarised): 7.3 min on 16 vCPUs (AMD EPYC).", "HSE06 single point with band energies (16 atoms, 3×3×3 k-mesh, bands at 5 k-points, spin-polarised): 3.9 min on 32 vCPUs (AMD EPYC).", "PBEsol+U single point, 2 runs (16 atoms, 6 k-points, spin-polarised): 7 to 22 s each on 4 vCPUs (AMD EPYC).", "PBEsol+U search for the lowest filling of the orbitals (16 atoms, 6 k-points, spin-polarised, light settings): 30 s on 4 vCPUs (AMD EPYC).", "Together these used 4.1 vCPU-hours."]}}